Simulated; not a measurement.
{"formula": "CaZrO3", "space_group": "Pnma", "property": "point defect", "of": {"defect": "interstitial O"}, "method": {"name": "HSE06 supercell at one k-point, with the atoms relaxed from where r²SCAN left them after a search in PBEsol, and corrected for its size, with r²SCAN's changes of energy in a larger supercell of 200 atoms", "program": "VASP 6.6.1, with our DFT code for the band gap and the permittivities, and pydefect 0.10.1 for the correction", "known_error": "This sort of defect wasn't checked systematically, but donors' levels deeper than 0.1 eV were 0.3 eV from measured ones on average, and anion vacancies' 0.5 eV; those tests had no larger supercell and no relaxation in the hybrid."}, "notes": ["Charges from +4 to −2 were calculated, in a supercell of 80 atoms whose images lie 11.2 Å apart. There, at one mean-value k-point, away from Γ, VASP relaxed 39 defect structures with PBEsol, and then, with r²SCAN, the best at each charge that the defect held. A relaxation stops, often at its first step in the second functional, once it is predicted to gain under 4 meV more in the first or 8 meV in the second, and that gain is counted. One that runs out of steps may have up to 50 meV left. The size correction (after Kumagai and Oba) uses a static permittivity of 29 to 53 by axis.", "Each charge's spin was chosen in PBEsol, at a k-point that splits degenerate levels, so a higher one may be the true one. Only its likeliest places were calculated, so a lower one may have been missed. Only the nearest neighbours are listed, so longer bonds may be left out.", "The remaining notes are on the crystal's structure and ground state.", "The gap in r²SCAN is typically 20 to 30% too narrow, by our tests."], "caution": "Some of these results are doubtful; see the notes after them.", "structure": {"cell": {"a": 5.771, "b": 8.013, "c": 5.579}, "sites": [["Ca", "4c", 0.0516, 0.25, 0.4862], ["Zr", "4a", 0, 0, 0], ["O", "4c", 0.4583, 0.25, 0.6078], ["O", "8d", 0.2002, 0.5573, 0.6975]], "relaxed_in": "r²SCAN", "starting_structure": "a measured one from the Crystallography Open Database"}, "values": {"host_band_gap_eV": 5.66, "stable_charges": [3, 2, 0, -2], "transition_levels": [{"charges": "+3/+2", "above_valence_band_eV": 0.21, "below_conduction_band_eV": 5.45}, {"charges": "+2/0", "above_valence_band_eV": 0.88, "below_conduction_band_eV": 4.78}, {"charges": "0/-2", "above_valence_band_eV": 2.85, "below_conduction_band_eV": 2.81}]}, "ground_state": {"method": "r²SCAN", "program": "our DFT code", "energy_above_hull_meV_per_atom": 0, "magnetic_order": "none"}, "notes_on_the_results": {"notes": ["VASP then relaxed the perfect cell and seven of the defect's structures in HSE06, on the same lattice. The perfect cell's atoms moved by up to 0.01 Å, which gained 0.03 eV, and the defect's structures were given the same moves beforehand. The valence-band top is the perfect cell's highest level, moved by r²SCAN's step from its k-point to the true top. The gap of 5.66 eV is HSE06's by our DFT code on r²SCAN's structure, plus the 0.02 eV by which relaxing widened it at the cell's k-point.", "With r²SCAN, VASP also relaxed the states that are stable or nearly so in a larger supercell, of 200 atoms whose images lie 14.9 Å apart, and corrected them likewise. That changed their energies by +0.05 eV at +3, +0.02 eV at +2, 0.00 eV at +1, −0.02 eV at 0, −0.05 eV at −1 and +0.01 eV at −2. HSE06 wasn't run in that cell, and its energies at those charges are given the same changes.", "As the Fermi level rises through the gap, the defect's charge goes from +3 to +2, then 0, then −2. (+3/+2) lies 0.21 eV above the valence-band top and 5.45 eV below the conduction-band bottom. (+2/0) lies 0.88 eV above the valence-band top and 4.78 eV below the conduction-band bottom. It takes more than one electron at once (negative U), and there the charge +1 lies 0.15 eV higher. (0/−2) lies 2.85 eV above the valence-band top and 2.81 eV below the conduction-band bottom. It takes more than one electron at once (negative U), and there the charge −1 lies 0.29 eV higher.", "Counting from the valence-band top, the study from r²SCAN's energies, in HSE06's gap of 5.64 eV on r²SCAN's structure, has (+3/+2) at 0.58 eV; (+2/+1) at 0.66 eV; (+1/0) at 0.87 eV; (0/−2) at 2.75 eV.", "At a charge of −2, it has 2 Zr at 2.09 Å, 2 Ca at 2.23 to 2.29 Å and 3 O at 2.33 to 2.37 Å, and 2 O atoms have moved 0.6 to 0.8 Å away from it. At a charge of 0, it has 1 O at 1.46 Å. At a charge of +2, it has 2 O at 1.41 to 1.44 Å. At a charge of +3, with one unpaired electron and 77% of the atoms' spin on three O, it has 2 O at 1.34 Å.", "The defect's own relaxation in HSE06 gained 0.21 eV at +4, 0.22 eV at +3, 0.16 eV at +2, 0.30 eV at +1, 0.02 eV at 0, 0.01 eV at −1 and 0.01 eV at −2.", "The following capture's numbers are only for information, and aren't settled, since one of its two states isn't counted as stable. At a charge of −1 the defect can capture an electron from the conduction-band bottom, which frees 3.10 eV. The atoms then move, by 3.2 amu^½ Å in mass-weighted distance, and give 2.02 eV to phonons, so the emission peaks at 1.08 eV. Of that relaxation, 0.43 eV is the correction for the cell's size, mostly for the ions' polarisation beyond it. The motion and its forces are only those within the cell. By the forces that set off that motion, the phonons' mean energy is 71 meV, and so the Huang–Rhys factor is 28. That makes the band 0.89 eV wide at half its height in the cold, and 0.95 eV at 300 K. The two states' parabolas cross 0.14 eV up, which is the classical barrier to capture without light. Any error in HSE06's gap passes into these energies. This capture is at the level (−1/−2), 2.56 eV above the valence-band top and 3.10 eV below the conduction-band bottom. That isn't among the levels above, since the state at a charge of −1 misses being stable by 0.29 eV where it comes nearest. In that state, with one unpaired electron and 92% of the atoms' spin on two O, it has 2 O at 1.98 to 2.41 Å, 2 Zr at 2.11 to 2.14 Å and 1 Ca at 2.27 Å, and one O atom has moved 0.7 Å away from it.", "That near the valence-band top, and at so high a charge, (+3/+2) may not lie in the gap at all, given the error of the correction for the cell's size.", "In the study in r²SCAN, the last hole at a charge of +3 and +2 is bound hardly more deeply, if at all, than one that traps itself in the perfect crystal, which gains 0.69 eV with its self-interaction avoided. So it may belong or pass to the host, and those charges may not be stable. HSE06 often makes so wide a gap too narrow, by a few tenths of an eV or, in the widest, by over 2 eV, so levels may lie further from one edge or both than is given, and one just inside the true gap may be missed.", "The remaining notes are on the crystal's structure and ground state.", "Learned potentials relaxed some other structures of this formula and put them higher, and DFT didn't calculate them, so one may still be lower."]}, "run_times": {"this_property": ["Our DFT code, r²SCAN single point (20 atoms, 36 k-points): 9 s on 4 vCPUs (Intel Xeon 6975P-C).", "Our DFT code, HSE06 single point with band energies (20 atoms, 24 k-points, bands at 5 k-points): 79 s on 16 vCPUs (Intel Xeon).", "Our DFT code, r²SCAN single point with band energies (20 atoms, 90 k-points, bands at 4 k-points): 9 s on 4 vCPUs (AMD EPYC 9R45).", "Our DFT code, r²SCAN DFPT Γ-point phonons, permittivity and Born charges with their ground state (20 atoms, 36 k-points, further k-points of its own for the field's response): 32 s on 16 vCPUs (AMD EPYC).", "pydefect, finite-size charge corrections, 49 runs: 2 to 6 s each on 4 vCPUs, summing to 2.1 min.", "Its runs, timed or not, include those on the perfect crystal, and the semilocal search for the defect's structures."]}}